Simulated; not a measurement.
{"material": "PdZn on O-terminated diamond(001)", "family": "contacts to diamond", "design": {"semiconductor": "diamond", "face": "(001)", "contact": "PdZn", "termination": "O"}, "name": "PdZn on O-terminated diamond(001)", "semiconductor": "diamond", "semiconductor_face": "(001)", "contact": "PdZn", "contact_structure": "relaxed from COD 1538775", "contact_space_group": "P4/mmm", "spin": "none, so any magnetic order is left out", "terminating_element": "O", "segregated_element": null, "method": "Periodic cells of alternating semiconductor and contact, each with two interfaces and its own orientation of the contact, which takes the strain. The learned potential PET-MAD chose each cell's endings and arrangement. Our DFT code then relaxed all but the semiconductor's middle in r²SCAN (PAW, 480 eV). A barrier joins r²SCAN's Fermi level to the bulk's HSE06 band edges through the electrostatic potential in that middle, with spin–orbit coupling in the valence edge. It and the interface energy are means of the cell's two interfaces. The interface energy is against the bulk semiconductor and the strained contact, whose strain energy is the learned potential's, at the chemical potentials given, which are in the middle of any range that is left free, and against the pure element for any added atoms. That with no reservoir has each cell at the potentials that favour it least, of those that the two crystals allow. A relaxation has settled once its forces are under 0.12 eV/Å and the next step promises under 0.03 eV, or once they are under 0.35 eV/Å and two steps have gained under 0.03 eV.", "check_against_measurements": {"summary": "This method failed its comparison with measurements on such contacts. Against published hole barriers of 38 contacts on bare or terminated diamond, it was 0.62 eV off (root mean square), and 0.31 eV too high on average. The difference between two contacts or terminations was 0.66 eV off, which ties with the 0.67 eV of predicting none. Compounds and interface energies are unchecked. That comparison came before terminated faces were made to keep their order, and a rerun of most of those cases was no better. The calculated gap is 5.30 eV, against a measured 5.47 (as quoted by Baumann and Nemanich, Journal of Applied Physics 83, 2072, 1998). So these values are this method's, and aren't known to be a real contact's.", "properties": {}}, "notes": ["the interface energy includes the added atoms' binding, against their own gas or crystal, so it can be negative", "every interface is clean and at 0 K; the search lets the outer 3 to 4 Å of each crystal mix, which for a reactive metal can take up most or all of the contact, as that may be only 11 Å thick", "the search is short and can miss the lowest arrangement, and the barriers have no image lowering or band bending", "the k-mesh is shifted to leave out the zone's centre, so states at a band's very edge aren't sampled; a negative barrier means that the Fermi level lies in the band, and its size is rough", "VASP supplied the band edges' small steps from the k-mesh to the true extrema, and the spin–orbit shift", "each face has one terminating atom for each of its outer atoms, and the search favoured arrangements that keep that layer on it under the contact"], "electron_barrier_eV": 3.13, "hole_barrier_eV": 2.16, "hse06_band_gap_eV": 5.3, "interface_energy_J_per_m2": -1.16, "interface_energy_with_no_reservoir_J_per_m2": -0.83, "values_are": "means over the cells", "cells_without_a_result": 0, "barrier_standard_error_eV": 0.71, "barrier_standard_error_is": "from these cells' scatter", "chemical_potentials_against_the_elements_eV": {"C": 0.0, "Pd": -0.6, "Zn": -0.6}, "cells": [{"contact_face": "(100)", "contact_strains_percent": [3.8, -5.2], "area_angstrom2": 38.0, "formula": "C120O12Pd16Zn20", "electron_barrier_eV": 2.42, "hole_barrier_eV": 2.87, "interface_energy_J_per_m2": -1.3, "k_mesh": [6, 4, 1], "largest_force_eV_per_angstrom": 0.279, "relaxation_settled": true, "thickest_mixed_layer_angstrom": 0.0, "contact_atoms": 36, "contact_atoms_over_3.6_angstrom_from_the_semiconductors": 28, "structure_from_the_learned_potential": {"lattice_angstrom": [[2.518, 5.035, 0.0], [-5.035, 5.035, 0.0], [0.286, -0.583, 34.422]], "species": ["Zn", "Zn", "Zn", "Zn", "Pd", "Pd", "Pd", "Pd", "Zn", "Zn", "Zn", "Zn", "O", "O", "O", "O", "O", "O", "C", "C", "C", "C", "C", "C", "C", "C", "C", "C", "C", "C", "C", "C", "C", "C", "C", "C", "C", "C", "C", "C", "C", "C", "C", "C", "C", "C", "C", "C", "C", "C", "C", "C", "C", "C", "C", "C", "C", "C", "C", "C", "C", "C", "C", "C", "C", "C", "C", "C", "C", "C", "C", "C", "C", "C", "C", "C", "C", "C", "C", "C", "C", "C", "C", "C", "C", "C", "C", "C", "C", "C", "C", "C", "C", "C", "C", "C", "C", "C", "C", "C", "C", "C", "C", "C", "C", "C", "C", "C", "C", "C", "C", "C", "C", "C", "C", "C", "C", "C", "C", "C", "C", "C", "C", "C", "C", "C", "C", "C", "C", "C", "C", "C", "C", "C", "C", "C", "C", "C", "O", "O", "O", "O", "O", "O", "Zn", "Zn", "Zn", "Zn", "Pd", "Pd", "Pd", "Pd", "Zn", "Zn", "Zn", "Zn", "Pd", "Pd", "Pd", "Pd", "Zn", "Zn", "Zn", "Zn", "Pd", "Pd", "Pd", "Pd"], "cartesian_positions_angstrom": [[-1.423, 6.575, -14.724], [1.744, 5.332, -14.738], [0.494, 2.792, -14.71], [-2.67, 4.089, -14.625], [-2.347, 8.493, -13.317], [-0.417, 4.675, -13.294], [-1.688, 2.131, -13.21], [-3.724, 6.007, -13.112], [-1.424, 6.608, -11.958], [-2.538, 4.128, -11.711], [1.713, 5.163, -11.653], [0.127, 2.827, -11.478], [-1.233, 3.733, -10.194], [1.296, 3.793, -10.174], [-1.252, 8.78, -10.039], [0.004, 1.246, -9.699], [-0.003, 6.326, -9.668], [-2.498, 6.288, -9.67], [-0.857, 3.778, -8.898], [0.849, 3.792, -8.886], [-3.774, 6.297, -8.86], [-1.253, 8.806, -8.832], [1.233, 6.305, -8.831], [-1.242, 6.294, -8.84], [1.22, 2.526, -8.019], [-3.774, 5.041, -8.018], [1.214, 5.037, -8.009], [-1.219, 5.032, -8.01], [-1.22, 2.526, -8.006], [-1.258, 7.552, -7.997], [-2.502, 5.025, -7.127], [-2.538, 7.568, -7.127], [2.502, 5.024, -7.129], [-2.499, 2.537, -7.115], [0.001, 2.49, -7.086], [-0.003, 5.062, -7.079], [-2.519, 6.296, -6.239], [-2.526, 8.818, -6.233], [-2.513, 3.78, -6.228], [-0.002, 1.247, -6.218], [0.002, 6.309, -6.209], [0.003, 3.775, -6.214], [-3.778, 3.778, -5.344], [-3.776, 6.284, -5.339], [-1.262, 6.306, -5.339], [1.258, 3.775, -5.331], [-1.258, 3.778, -5.333], [1.26, 6.295, -5.328], [-3.776, 5.033, -4.448], [-1.26, 7.557, -4.448], [-1.259, 5.04, -4.45], [-3.774, 7.55, -4.448], [-1.259, 2.519, -4.443], [1.259, 5.037, -4.442], [0.0, 0.0, -3.561], [0.0, 2.518, -3.561], [0.0, 5.036, -3.561], [0.0, 7.553, -3.561], [-2.518, 5.036, -3.561], [-2.518, 7.553, -3.561], [0.0, 1.259, -2.67], [0.0, 3.777, -2.67], [0.0, 6.294, -2.67], [-2.518, 3.777, -2.67], [-2.518, 6.294, -2.67], [-2.518, 8.812, -2.67], [-1.259, 8.812, -1.78], [-3.777, 6.294, -1.78], [1.259, 3.777, -1.78], [-1.259, 1.259, -1.78], [-1.259, 3.777, -1.78], [-1.259, 6.294, -1.78], [-3.777, 5.036, -0.89], [-3.777, 7.553, -0.89], [1.259, 5.036, -0.89], [-1.259, 2.518, -0.89], [-1.259, 5.036, -0.89], [-1.259, 7.553, -0.89], [0.0, 7.553, 0.0], [-2.518, 5.036, 0.0], [-2.518, 7.553, 0.0], [0.0, 0.0, 0.0], [0.0, 2.518, 0.0], [0.0, 5.036, 0.0], [-2.518, 3.777, 0.89], [-2.518, 6.294, 0.89], [-2.518, 8.812, 0.89], [0.0, 1.259, 0.89], [0.0, 3.777, 0.89], [0.0, 6.294, 0.89], [-1.259, 1.259, 1.78], [-1.259, 3.777, 1.78], [-1.259, 6.294, 1.78], [-1.259, 8.812, 1.78], [-3.777, 6.294, 1.78], [1.259, 3.777, 1.78], [-1.259, 2.518, 2.67], [-1.259, 5.036, 2.67], [-1.259, 7.553, 2.67], [-3.777, 5.036, 2.67], [-3.777, 7.553, 2.67], [1.259, 5.036, 2.67], [0.0, 0.0, 3.561], [0.0, 2.518, 3.561], [0.0, 5.036, 3.561], [-2.518, 2.518, 3.561], [-2.518, 5.036, 3.561], [-2.518, 7.553, 3.561], [-2.518, 8.812, 4.442], [-2.52, 6.297, 4.446], [0.0, 1.258, 4.449], [-2.521, 3.769, 4.451], [-0.002, 3.785, 4.453], [-0.001, 6.294, 4.456], [-3.778, 6.296, 5.328], [-1.266, 8.799, 5.328], [1.262, 3.79, 5.33], [-1.266, 6.288, 5.346], [-1.26, 3.776, 5.352], [-1.254, 1.259, 5.347], [-3.778, 5.01, 6.194], [1.256, 2.548, 6.199], [-1.276, 7.536, 6.231], [-1.279, 5.046, 6.244], [1.274, 5.05, 6.244], [-1.245, 2.504, 6.243], [-4.994, 5.037, 7.128], [-2.56, 7.546, 7.119], [-2.521, 2.521, 7.117], [-2.562, 5.039, 7.125], [-0.002, 5.032, 7.134], [0.037, 2.51, 7.131], [-2.495, 8.804, 7.949], [-2.537, 3.781, 7.952], [-0.015, 6.303, 7.949], [-0.011, 3.771, 7.974], [0.406, 1.245, 8.006], [-2.92, 6.296, 8.014], [-1.276, 3.783, 8.787], [-1.248, 8.79, 8.788], [1.26, 3.796, 8.811], [-0.013, 6.326, 9.157], [-0.044, 1.252, 9.293], [-2.537, 6.341, 9.309], [-3.911, 7.237, 10.594], [2.046, 4.906, 10.769], [-1.252, 5.934, 10.824], [-2.384, 3.457, 11.057], [-0.085, 4.061, 12.229], [-2.11, 7.935, 12.329], [-3.38, 5.39, 12.41], [-1.461, 1.577, 12.429], [-1.126, 5.979, 13.746], [0.745, 2.241, 13.816], [2.011, 4.74, 13.846], [-2.371, 3.495, 13.838], [-1.454, 1.597, 15.337], [-0.191, 4.117, 15.294], [-3.333, 5.375, 15.318], [-2.056, 7.875, 15.289], [2.021, 4.742, 16.769], [0.762, 2.224, 16.769], [-2.386, 3.49, 16.772], [-1.128, 5.993, 16.757], [-1.468, 1.608, 18.244], [-0.191, 4.106, 18.215], [-3.321, 5.36, 18.241], [-2.061, 7.883, 18.195]]}, "structure_relaxed_in_r2scan": {"lattice_angstrom": [[2.518, 5.035, 0.0], [-5.035, 5.035, 0.0], [0.294, -0.571, 34.536]], "species": ["Zn", "Zn", "Zn", "Zn", "Pd", "Pd", "Pd", "Pd", "Zn", "Zn", "Zn", "Zn", "O", "O", "O", "O", "O", "O", "C", "C", "C", "C", "C", "C", "C", "C", "C", "C", "C", "C", "C", "C", "C", "C", "C", "C", "C", "C", "C", "C", "C", "C", "C", "C", "C", "C", "C", "C", "C", "C", "C", "C", "C", "C", "C", "C", "C", "C", "C", "C", "C", "C", "C", "C", "C", "C", "C", "C", "C", "C", "C", "C", "C", "C", "C", "C", "C", "C", "C", "C", "C", "C", "C", "C", "C", "C", "C", "C", "C", "C", "C", "C", "C", "C", "C", "C", "C", "C", "C", "C", "C", "C", "C", "C", "C", "C", "C", "C", "C", "C", "C", "C", "C", "C", "C", "C", "C", "C", "C", "C", "C", "C", "C", "C", "C", "C", "C", "C", "C", "C", "C", "C", "C", "C", "C", "C", "C", "C", "O", "O", "O", "O", "O", "O", "Zn", "Zn", "Zn", "Zn", "Pd", "Pd", "Pd", "Pd", "Zn", "Zn", "Zn", "Zn", "Pd", "Pd", "Pd", "Pd", "Zn", "Zn", "Zn", "Zn", "Pd", "Pd", "Pd", "Pd"], "cartesian_positions_angstrom": [[-1.433, 6.567, -14.826], [1.725, 5.32, -14.836], [0.485, 2.789, -14.811], [-2.697, 4.085, -14.725], [-2.373, 8.483, -13.395], [-0.432, 4.656, -13.383], [-1.688, 2.13, -13.291], [-3.76, 6.01, -13.188], [-1.444, 6.576, -12.115], [-2.578, 4.09, -11.857], [1.677, 5.186, -11.829], [0.163, 2.862, -11.596], [-1.243, 3.734, -10.19], [1.295, 3.783, -10.18], [-1.231, 8.805, -10.047], [-0.005, 1.243, -9.708], [-0.001, 6.317, -9.683], [-2.503, 6.289, -9.68], [-0.868, 3.777, -8.917], [0.874, 3.786, -8.91], [-3.774, 6.295, -8.867], [-1.25, 8.81, -8.846], [1.239, 6.3, -8.85], [-1.242, 6.297, -8.854], [1.22, 2.52, -8.023], [-3.773, 5.04, -8.015], [1.218, 5.033, -8.02], [-1.219, 5.036, -8.023], [-1.217, 2.524, -8.017], [-1.258, 7.554, -8.007], [-2.497, 5.025, -7.136], [-2.533, 7.568, -7.134], [2.501, 5.024, -7.131], [-2.499, 2.534, -7.128], [-0.001, 2.487, -7.09], [-0.001, 5.062, -7.091], [-2.518, 6.295, -6.244], [-2.524, 8.812, -6.239], [-2.511, 3.781, -6.236], [-0.005, 1.246, -6.217], [0.01, 6.308, -6.218], [0.001, 3.776, -6.224], [-3.778, 3.78, -5.35], [-3.776, 6.286, -5.346], [-1.257, 6.3, -5.344], [1.258, 3.776, -5.343], [-1.255, 3.781, -5.341], [1.26, 6.296, -5.326], [-3.772, 5.036, -4.455], [-1.261, 7.557, -4.456], [-1.26, 5.037, -4.45], [-3.777, 7.55, -4.456], [-1.256, 2.524, -4.447], [1.256, 5.033, -4.449], [0.0, 0.0, -3.561], [0.0, 2.518, -3.561], [0.0, 5.036, -3.561], [0.0, 7.553, -3.561], [-2.518, 5.036, -3.561], [-2.518, 7.553, -3.561], [0.0, 1.259, -2.67], [0.0, 3.777, -2.67], [0.0, 6.294, -2.67], [-2.518, 3.777, -2.67], [-2.518, 6.294, -2.67], [-2.518, 8.812, -2.67], [-1.259, 8.812, -1.78], [-3.777, 6.294, -1.78], [1.259, 3.777, -1.78], [-1.259, 1.259, -1.78], [-1.259, 3.777, -1.78], [-1.259, 6.294, -1.78], [-3.777, 5.036, -0.89], [-3.777, 7.553, -0.89], [1.259, 5.036, -0.89], [-1.259, 2.518, -0.89], [-1.259, 5.036, -0.89], [-1.259, 7.553, -0.89], [0.0, 7.553, 0.0], [-2.518, 5.036, 0.0], [-2.518, 7.553, 0.0], [0.0, 0.0, 0.0], [0.0, 2.518, 0.0], [0.0, 5.036, 0.0], [-2.518, 3.777, 0.89], [-2.518, 6.294, 0.89], [-2.518, 8.812, 0.89], [0.0, 1.259, 0.89], [0.0, 3.777, 0.89], [0.0, 6.294, 0.89], [-1.259, 1.259, 1.78], [-1.259, 3.777, 1.78], [-1.259, 6.294, 1.78], [-1.259, 8.812, 1.78], [-3.777, 6.294, 1.78], [1.259, 3.777, 1.78], [-1.259, 2.518, 2.67], [-1.259, 5.036, 2.67], [-1.259, 7.553, 2.67], [-3.777, 5.036, 2.67], [-3.777, 7.553, 2.67], [1.259, 5.036, 2.67], [0.0, 0.0, 3.561], [0.0, 2.518, 3.561], [0.0, 5.036, 3.561], [-2.518, 2.518, 3.561], [-2.518, 5.036, 3.561], [-2.518, 7.553, 3.561], [-2.52, 8.813, 4.443], [-2.52, 6.293, 4.447], [-0.002, 1.261, 4.447], [-2.519, 3.769, 4.451], [0.0, 3.785, 4.452], [-0.001, 6.293, 4.458], [-3.779, 6.292, 5.326], [-1.265, 8.8, 5.33], [1.262, 3.789, 5.332], [-1.268, 6.294, 5.346], [-1.259, 3.778, 5.348], [-1.253, 1.264, 5.347], [-3.776, 5.012, 6.2], [1.255, 2.541, 6.197], [-1.28, 7.539, 6.24], [-1.274, 5.046, 6.243], [1.275, 5.051, 6.24], [-1.244, 2.51, 6.244], [-4.995, 5.04, 7.13], [-2.566, 7.545, 7.125], [-2.519, 2.513, 7.12], [-2.557, 5.039, 7.129], [-0.0, 5.037, 7.126], [0.038, 2.512, 7.133], [-2.496, 8.805, 7.957], [-2.53, 3.777, 7.961], [-0.009, 6.295, 7.967], [0.0, 3.778, 7.97], [0.382, 1.25, 8.019], [-2.915, 6.294, 8.028], [-1.267, 3.785, 8.778], [-1.254, 8.788, 8.786], [1.265, 3.794, 8.808], [-0.021, 6.306, 9.168], [-0.044, 1.245, 9.285], [-2.545, 6.332, 9.301], [-3.965, 7.211, 10.704], [2.071, 4.884, 10.934], [-1.224, 5.98, 10.958], [-2.365, 3.496, 11.214], [-0.05, 4.06, 12.289], [-2.116, 7.94, 12.394], [-3.375, 5.414, 12.484], [-1.438, 1.588, 12.494], [-1.112, 5.984, 13.824], [0.74, 2.244, 13.907], [2.018, 4.75, 13.933], [-2.376, 3.502, 13.924], [-1.459, 1.607, 15.383], [-0.183, 4.126, 15.336], [-3.323, 5.382, 15.372], [-2.063, 7.883, 15.331], [2.017, 4.748, 16.815], [0.759, 2.231, 16.815], [-2.39, 3.495, 16.821], [-1.128, 6.003, 16.807], [-1.455, 1.615, 18.3], [-0.197, 4.116, 18.26], [-3.334, 5.371, 18.295], [-2.058, 7.89, 18.248]]}}, {"contact_face": "(001)", "contact_strains_percent": [-2.4, -2.4], "area_angstrom2": 31.7, "formula": "C110O10Pd16Zn17", "electron_barrier_eV": 3.85, "hole_barrier_eV": 1.45, "interface_energy_J_per_m2": -1.01, "rough_electron_barriers_at_the_semiconductors_upper_and_lower_faces_from_the_field_in_its_middle_eV": [3.27, 4.43], "k_mesh": [6, 6, 1], "largest_force_eV_per_angstrom": 0.316, "relaxation_settled": true, "thickest_mixed_layer_angstrom": 0.0, "contact_atoms": 33, "contact_atoms_over_3.6_angstrom_from_the_semiconductors": 28, "structure_from_the_learned_potential": {"lattice_angstrom": [[2.518, 5.035, 0.0], [-5.035, 2.518, 0.0], [-1.626, -0.096, 37.661]], "species": ["Pd", "Pd", "Pd", "Pd", "Zn", "Zn", "Zn", "O", "O", "O", "O", "O", "C", "C", "C", "C", "C", "C", "C", "C", "C", "C", "C", "C", "C", "C", "C", "C", "C", "C", "C", "C", "C", "C", "C", "C", "C", "C", "C", "C", "C", "C", "C", "C", "C", "C", "C", "C", "C", "C", "C", "C", "C", "C", "C", "C", "C", "C", "C", "C", "C", "C", "C", "C", "C", "C", "C", "C", "C", "C", "C", "C", "C", "C", "C", "C", "C", "C", "C", "C", "C", "C", "C", "C", "C", "C", "C", "C", "C", "C", "C", "C", "C", "C", "C", "C", "C", "C", "C", "C", "C", "C", "C", "C", "C", "C", "C", "C", "C", "C", "C", "C", "C", "C", "C", "C", "C", "C", "C", "C", "C", "C", "O", "O", "O", "O", "O", "Zn", "Zn", "Pd", "Pd", "Pd", "Pd", "Zn", "Zn", "Zn", "Zn", "Pd", "Pd", "Pd", "Pd", "Zn", "Zn", "Zn", "Zn", "Pd", "Pd", "Pd", "Pd", "Zn", "Zn", "Zn", "Zn"], "cartesian_positions_angstrom": [[-2.606, 1.945, -14.213], [-0.138, 0.689, -14.186], [-1.366, 4.492, -14.13], [1.126, 3.2, -14.097], [-1.035, 2.696, -12.218], [0.864, 5.038, -12.17], [-3.748, 2.789, -12.097], [-2.58, 1.374, -11.088], [-0.068, 1.277, -11.056], [-2.482, 3.846, -11.019], [0.002, 3.794, -11.002], [-2.534, 6.385, -10.947], [-2.528, 1.696, -9.771], [0.002, 1.676, -9.746], [-2.51, 3.403, -9.748], [0.017, 3.362, -9.736], [-2.519, 6.313, -9.742], [-1.254, 6.344, -8.926], [-1.27, 1.346, -8.916], [-3.776, 3.782, -8.905], [1.262, 3.721, -8.911], [-1.25, 3.697, -8.891], [-1.24, 5.021, -8.063], [1.243, 5.052, -8.066], [-3.827, 2.536, -7.989], [-3.729, 5.02, -7.983], [-1.26, 2.519, -7.943], [0.001, 5.039, -7.15], [-0.025, 0.011, -7.121], [-2.493, 5.031, -7.119], [0.012, 2.51, -7.095], [-2.531, 2.519, -7.096], [0.007, 3.776, -6.235], [-2.521, 6.299, -6.236], [-0.015, 6.293, -6.229], [-2.513, 3.776, -6.222], [-0.001, 1.26, -6.218], [1.26, 3.78, -5.343], [-1.257, 3.774, -5.34], [-1.266, 6.296, -5.34], [-3.776, 3.779, -5.333], [-1.264, 1.26, -5.339], [-1.259, 5.033, -4.455], [-3.774, 2.52, -4.449], [-1.26, 2.52, -4.447], [1.262, 5.036, -4.451], [-3.779, 5.038, -4.448], [0.0, 5.036, -3.561], [-2.518, 2.518, -3.561], [-2.518, 5.036, -3.561], [0.0, 0.0, -3.561], [0.0, 2.518, -3.561], [0.0, 6.294, -2.67], [-2.518, 3.777, -2.67], [-2.518, 6.294, -2.67], [0.0, 1.259, -2.67], [0.0, 3.777, -2.67], [1.259, 3.777, -1.78], [-1.259, 1.259, -1.78], [-1.259, 3.777, -1.78], [-1.259, 6.294, -1.78], [-3.777, 3.777, -1.78], [1.259, 5.036, -0.89], [-1.259, 2.518, -0.89], [-1.259, 5.036, -0.89], [-3.777, 2.518, -0.89], [1.259, 2.518, -0.89], [-2.518, 5.036, 0.0], [0.0, 0.0, 0.0], [0.0, 2.518, 0.0], [0.0, 5.036, 0.0], [-2.518, 2.518, 0.0], [-2.518, 6.294, 0.89], [0.0, 1.259, 0.89], [0.0, 3.777, 0.89], [-2.518, 1.259, 0.89], [-2.518, 3.777, 0.89], [-1.259, 3.777, 1.78], [-1.259, 6.294, 1.78], [-3.777, 3.777, 1.78], [1.259, 3.777, 1.78], [-1.259, 1.259, 1.78], [-1.259, 5.036, 2.67], [-3.777, 2.518, 2.67], [1.259, 2.518, 2.67], [1.259, 5.036, 2.67], [-1.259, 2.518, 2.67], [0.0, 2.518, 3.561], [0.0, 5.036, 3.561], [-2.518, 2.518, 3.561], [-2.518, 5.036, 3.561], [0.0, 0.0, 3.561], [-0.0, 3.777, 4.446], [-2.516, 1.259, 4.454], [-2.519, 6.294, 4.45], [0.005, 1.261, 4.45], [-2.519, 3.775, 4.45], [1.258, 3.774, 5.331], [-1.257, 6.291, 5.34], [-3.778, 3.773, 5.346], [-1.263, 3.775, 5.34], [-1.249, 1.259, 5.34], [1.277, 5.029, 6.218], [1.247, 2.522, 6.219], [-1.257, 5.033, 6.218], [-3.776, 2.512, 6.241], [-1.268, 2.517, 6.244], [0.034, 5.034, 7.082], [-2.548, 5.032, 7.086], [-0.017, 2.539, 7.126], [-2.501, 7.534, 7.132], [-2.523, 2.52, 7.152], [-0.006, 3.83, 8.021], [-2.509, 3.82, 8.032], [0.001, 1.264, 8.021], [-0.001, 6.25, 8.025], [-2.506, 6.242, 8.028], [-3.778, 3.761, 8.855], [-1.254, 1.263, 8.855], [1.259, 3.774, 8.875], [-1.26, 4.186, 8.892], [-1.245, 5.874, 8.901], [-3.814, 3.711, 10.06], [-1.213, 1.286, 10.061], [1.263, 3.758, 10.077], [-1.264, 3.72, 10.155], [-1.247, 6.314, 10.173], [-2.507, 2.523, 11.247], [-1.114, 5.002, 11.605], [0.773, 5.652, 13.236], [-0.499, 3.092, 13.243], [-3.021, 4.361, 13.252], [-1.747, 6.915, 13.27], [-3.65, 6.267, 14.875], [-1.116, 4.998, 14.876], [-4.902, 3.753, 14.913], [-2.372, 2.49, 14.897], [-3.004, 4.376, 16.651], [-0.49, 3.119, 16.663], [-1.748, 6.886, 16.634], [0.765, 5.631, 16.649], [-3.625, 6.276, 18.378], [-1.115, 5.017, 18.384], [-4.897, 3.728, 18.374], [-2.388, 2.478, 18.377], [-3.01, 4.374, 20.087], [-0.482, 3.112, 20.075], [-1.746, 6.89, 20.143], [0.774, 5.634, 20.136], [-3.658, 6.246, 21.87], [-1.127, 4.958, 21.845], [-4.879, 3.771, 21.875], [-2.347, 2.525, 21.85]]}, "structure_relaxed_in_r2scan": {"lattice_angstrom": [[2.518, 5.035, 0.0], [-5.035, 2.518, 0.0], [-1.67, -0.077, 37.498]], "species": ["Pd", "Pd", "Pd", "Pd", "Zn", "Zn", "Zn", "O", "O", "O", "O", "O", "C", "C", "C", "C", "C", "C", "C", "C", "C", "C", "C", "C", "C", "C", "C", "C", "C", "C", "C", "C", "C", "C", "C", "C", "C", "C", "C", "C", "C", "C", "C", "C", "C", "C", "C", "C", "C", "C", "C", "C", "C", "C", "C", "C", "C", "C", "C", "C", "C", "C", "C", "C", "C", "C", "C", "C", "C", "C", "C", "C", "C", "C", "C", "C", "C", "C", "C", "C", "C", "C", "C", "C", "C", "C", "C", "C", "C", "C", "C", "C", "C", "C", "C", "C", "C", "C", "C", "C", "C", "C", "C", "C", "C", "C", "C", "C", "C", "C", "C", "C", "C", "C", "C", "C", "C", "C", "C", "C", "C", "C", "O", "O", "O", "O", "O", "Zn", "Zn", "Pd", "Pd", "Pd", "Pd", "Zn", "Zn", "Zn", "Zn", "Pd", "Pd", "Pd", "Pd", "Zn", "Zn", "Zn", "Zn", "Pd", "Pd", "Pd", "Pd", "Zn", "Zn", "Zn", "Zn"], "cartesian_positions_angstrom": [[-2.594, 1.942, -14.177], [-0.138, 0.708, -14.158], [-1.362, 4.51, -14.094], [1.108, 3.213, -14.064], [-1.032, 2.717, -12.217], [0.869, 5.044, -12.158], [-3.743, 2.799, -12.081], [-2.576, 1.38, -11.096], [-0.078, 1.29, -11.076], [-2.486, 3.865, -11.013], [-0.003, 3.804, -11.001], [-2.542, 6.427, -10.94], [-2.528, 1.702, -9.771], [-0.002, 1.668, -9.754], [-2.506, 3.406, -9.742], [0.017, 3.355, -9.738], [-2.521, 6.308, -9.734], [-1.254, 6.343, -8.929], [-1.268, 1.344, -8.924], [-3.776, 3.781, -8.911], [1.258, 3.718, -8.911], [-1.243, 3.696, -8.892], [-1.239, 5.021, -8.065], [1.248, 5.05, -8.069], [-3.828, 2.538, -7.993], [-3.727, 5.016, -7.984], [-1.261, 2.515, -7.937], [0.004, 5.034, -7.157], [-0.021, 0.003, -7.124], [-2.493, 5.029, -7.123], [0.015, 2.512, -7.095], [-2.535, 2.52, -7.098], [0.007, 3.779, -6.232], [-2.518, 6.291, -6.235], [-0.006, 6.288, -6.236], [-2.514, 3.776, -6.22], [-0.003, 1.256, -6.222], [1.262, 3.776, -5.343], [-1.257, 3.778, -5.338], [-1.258, 6.295, -5.345], [-3.778, 3.774, -5.335], [-1.261, 1.256, -5.339], [-1.259, 5.038, -4.452], [-3.774, 2.516, -4.449], [-1.259, 2.517, -4.45], [1.259, 5.033, -4.451], [-3.779, 5.034, -4.45], [0.0, 5.036, -3.561], [-2.518, 2.518, -3.561], [-2.518, 5.036, -3.561], [0.0, 0.0, -3.561], [0.0, 2.518, -3.561], [0.0, 6.294, -2.67], [-2.518, 3.777, -2.67], [-2.518, 6.294, -2.67], [0.0, 1.259, -2.67], [0.0, 3.777, -2.67], [1.259, 3.777, -1.78], [-1.259, 1.259, -1.78], [-1.259, 3.777, -1.78], [-1.259, 6.294, -1.78], [-3.777, 3.777, -1.78], [1.259, 5.036, -0.89], [-1.259, 2.518, -0.89], [-1.259, 5.036, -0.89], [-3.777, 2.518, -0.89], [1.259, 2.518, -0.89], [-2.518, 5.036, 0.0], [0.0, 0.0, 0.0], [0.0, 2.518, 0.0], [0.0, 5.036, 0.0], [-2.518, 2.518, 0.0], [-2.518, 6.294, 0.89], [0.0, 1.259, 0.89], [0.0, 3.777, 0.89], [-2.518, 1.259, 0.89], [-2.518, 3.777, 0.89], [-1.259, 3.777, 1.78], [-1.259, 6.294, 1.78], [-3.777, 3.777, 1.78], [1.259, 3.777, 1.78], [-1.259, 1.259, 1.78], [-1.259, 5.036, 2.67], [-3.777, 2.518, 2.67], [1.259, 2.518, 2.67], [1.259, 5.036, 2.67], [-1.259, 2.518, 2.67], [0.0, 2.518, 3.561], [0.0, 5.036, 3.561], [-2.518, 2.518, 3.561], [-2.518, 5.036, 3.561], [0.0, 0.0, 3.561], [0.002, 3.776, 4.448], [-2.516, 1.26, 4.454], [-2.515, 6.294, 4.448], [-0.002, 1.259, 4.449], [-2.518, 3.775, 4.453], [1.261, 3.776, 5.331], [-1.256, 6.301, 5.344], [-3.784, 3.78, 5.34], [-1.259, 3.776, 5.341], [-1.253, 1.259, 5.345], [1.274, 5.027, 6.221], [1.248, 2.524, 6.222], [-1.259, 5.037, 6.216], [-3.763, 2.524, 6.246], [-1.265, 2.519, 6.245], [0.03, 5.038, 7.085], [-2.546, 5.035, 7.088], [-0.013, 2.537, 7.128], [-2.499, 7.534, 7.125], [-2.514, 2.517, 7.16], [-0.013, 3.826, 8.024], [-2.512, 3.822, 8.033], [0.007, 1.257, 8.009], [-0.004, 6.248, 8.032], [-2.504, 6.248, 8.026], [-3.779, 3.762, 8.857], [-1.248, 1.272, 8.848], [1.259, 3.782, 8.869], [-1.268, 4.174, 8.895], [-1.248, 5.901, 8.897], [-3.831, 3.669, 10.057], [-1.196, 1.38, 10.047], [1.259, 3.794, 10.066], [-1.28, 3.754, 10.166], [-1.237, 6.325, 10.165], [-2.502, 2.526, 11.337], [-1.159, 5.035, 11.615], [0.73, 5.686, 13.238], [-0.545, 3.12, 13.245], [-3.056, 4.38, 13.248], [-1.782, 6.936, 13.267], [-3.687, 6.296, 14.876], [-1.155, 5.024, 14.865], [-4.942, 3.769, 14.917], [-2.416, 2.513, 14.89], [-3.046, 4.406, 16.617], [-0.526, 3.144, 16.624], [-1.792, 6.912, 16.631], [0.726, 5.66, 16.64], [-3.678, 6.294, 18.32], [-1.16, 5.027, 18.325], [-4.928, 3.765, 18.316], [-2.421, 2.518, 18.316], [-3.055, 4.407, 20.007], [-0.52, 3.134, 20.003], [-1.79, 6.916, 20.024], [0.733, 5.666, 20.02], [-3.697, 6.289, 21.75], [-1.165, 4.982, 21.73], [-4.92, 3.781, 21.757], [-2.401, 2.558, 21.735]]}}], "notes_on_the_results": {"notes": ["the search could add or remove atoms at the chemical potentials given, as if from a reservoir, and the interface energy includes what that gained; had the two crystals been their only source, with pure elements left over, the same cells would give −0.83 J/m², or less if those elements reacted in turn"]}, "run_times": ["structure search with the learned potential PET-MAD, 4 runs (116 to 172 atoms): 1,097 to 1,776 s each on 16 vCPUs (AMD EPYC, Intel Xeon).", "r²SCAN relaxation in our DFT code, 2 runs (153 to 168 atoms): 193 to 269 s each on 16 vCPUs (AMD EPYC).", "r²SCAN single point in our DFT code, 2 runs (153 to 168 atoms): 325 to 376 s each on 16 vCPUs (AMD EPYC)."]}